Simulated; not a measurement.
{"formula": "CdO", "space_group": "F-43m", "property": "vacancy", "of": {"defect": "O vacancy", "charge": 0}, "method": {"name": "r²SCAN supercell, relaxed in a fixed cell", "program": "dft", "known_error": "In 25 pure metals the vacancy's energy was 0.3 eV from the measured one on average and up to 1.1 eV off, and O's in twelve oxides 0.8 eV and up to 1.9; no alloy or metallic compound was checked, and of magnetic compounds only two oxides, whose O vacancies were 0.3 and 0.9 eV too high."}, "notes": ["It is in a supercell of 54 atoms that repeats every 10.8 Å.", "In the compound the chemical potential of O is at most its element's, and wherever it is lower, the vacancy costs less by as much.", "This functional tends to spread electrons that may really be localised, with a distortion and a deep level, and no starting structure was made to localise a single one.", "Only the neutral defect was calculated, though in a crystal with a gap a charged one may cost less.", "The remaining notes are on the crystal's structure and ground state.", "The gap of an oxide of Zn, Cd, In or tetravalent Sn in r²SCAN is often half the real one."], "values": {"formation_energy_with_its_atom_put_in_its_element_eV": 2.39, "element_as": "O₂ molecules", "change_of_net_moment_muB": null}, "structure": {"cell": {"a": 5.072}, "sites": [["Cd", "4a", 0, 0, 0], ["O", "4c", 0.25, 0.25, 0.25]], "relaxed_in": "r²SCAN", "starting_structure": "a calculated one from the Open Quantum Materials Database"}, "ground_state": {"method": "r²SCAN", "program": "dft", "energy_above_hull_meV_per_atom": 93, "magnetic_order": "none"}, "notes_on_the_results": {"notes": ["Relaxing moves the nearest atoms: 4 Cd by 0.22 Å inwards.", "Its cell was run without spin, so no moment was looked for. The crystal's gap in r²SCAN is 0.06 eV, and the vacancy leaves 2.0 electrons in the conduction band or near it. Electrons or holes crowd the band of so small a cell, and an estimate of that, 0.22 eV, has been taken off the energy. Even so, the vacancy's energy can lie 0.5 eV from a lone one's.", "A learned potential (PET-OMat) gave DFT its first guess, and found no other low minimum by pushing the atoms around this vacancy.", "The remaining notes are on the crystal's structure and ground state.", "The crystal lies 93 meV per atom above another structure of this formula, a measured one (COD 9006671) in space group Fm-3m."]}, "run_times": {"this_property": ["The learned potential PET-OMat, relaxations of a supercell with a vacancy (53 atoms, 1 defect position): 50 s on 16 vCPUs (AMD EPYC).", "r²SCAN relaxation in a fixed cell, 2 runs (16 k-points, 4 steps): 9 s (54 atoms) and 11 s (53 atoms) on 16 vCPUs.", "r²SCAN single point, 3 runs: from 4 s (2 atoms, 432 k-points) to 24 s (53 atoms, 16 k-points) on 4 vCPUs (AMD EPYC), summing to 36 s.", "r²SCAN single point (53 atoms, 6×6×6 k-mesh): 36 s on 16 vCPUs (AMD EPYC).", "Together these used 31 vCPU-minutes.", "Its runs, timed or not, include those on the perfect crystal, but not any shared ones behind its element's energy."]}}